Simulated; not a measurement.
{"formula": "LaPtGa", "space_group": "P6_3/mmc", "property": "Bader charges", "method": {"name": "r²SCAN, with Bader's analysis of the density", "program": "our DFT code", "known_error": "In our tests on over 100 crystals, our DFT code's and VASP's mean charges of an element differed by 0.01 e in the median, and by about 0.3 e at most, in perchlorates, where our DFT code's match a calculation with all the electrons."}, "notes": ["A Bader charge is not an oxidation state: in a salt it's usually smaller, and in an alloy it also counts how the atoms share the space.", "Our own script averages the atoms' charges, and gives any maximum of the density on a bond between two like atoms of a non-metal or metalloid to those atoms.", "Electrons between the atoms, as in an electride, count as an atom's unless the density has a maximum there.", "The values leave out spin–orbit coupling."], "caution": "The crystal's structure or ground state is in some doubt; see the notes after the results.", "values": {"mean_charges_e": {"La": 1.59, "Pt": -1.58, "Ga": 0.0}, "mean_basin_volumes_Å3": {"La": 21.6, "Pt": 28.5, "Ga": 18.3}}, "structure": {"cell": {"a": 4.452, "c": 7.955}, "sites": [["La", "2a", 0, 0, 0], ["Pt", "2c", "1/3", "2/3", 0.25], ["Ga", "2d", "1/3", "2/3", 0.75]], "relaxed_in": "r²SCAN", "starting_structure": "a calculated one from the Alexandria database"}, "ground_state": {"method": "r²SCAN", "program": "our DFT code", "energy_above_hull_meV_per_atom": 27, "magnetic_order": "none"}, "notes_on_the_results": {"notes": ["The remaining notes are on the crystal's structure and ground state.", "The crystal lies 27 meV per atom above another structure of this formula, one from the Materials Project in space group Pnma."]}, "run_times": {"this_property": ["Our DFT code, r²SCAN single point with Bader charges (6 atoms, 726 k-points): 26 s on 4 vCPUs (Intel Xeon)."]}}